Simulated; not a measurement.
{"series": "on Si(100)-(2×1), with one H on each dimer atom: HfL₄ binds at Si–H and loses L as HL", "what_changes": "the ligand L", "about": "These values are gathered from the members' own records, and the series may have further members that aren't given here. A pair of members is compared in the methods that have both. The methods disagree on it if two put it in opposite orders, each by more than any stated margin, and it's otherwise too close to tell if one is within that margin. Signs are counted likewise. A percentage is null where the mean size is within the margin. Agreement between methods doesn't show that they're right.", "quantities": [{"quantity": "the barrier from the lowest earlier minimum on the surface to the saddle, in eV"}, {"quantity": "the largest rise on the whole way from the reactants to the products, any desorption included, in eV", "methods_and_checks": ["Plane-wave PAW DFT on slabs in the DFT code, with no zero-point terms. A learned potential proposed the structures, r²SCAN+rVV10 converged them, and any other method is a single point on those. This sort of step hasn't been checked against measurements. Where 17 of our saddles' energies from the gas were set against experiments, mostly for small molecules on silicon and metals, r²SCAN+rVV10 was off by 0.38 eV on average (70% of their mean size), and too low in 16. On the same structures the error was 0.30 eV (55%) in rev-vdW-DF2, 0.28 eV (51%) in RPBE. RPBE has no dispersion term, so can put a state that dispersion binds, as it does a large adsorbed molecule, far too high. The methods' agreement is therefore also counted without it."], "members": [{"member": "Br", "r²SCAN+rVV10": 1.87, "HSE06-D3(BJ)": 1.82, "rev-vdW-DF2": 1.75, "RPBE": 2.36, "ωB97M-V": 1.93}, {"member": "Cl", "r²SCAN+rVV10": 1.89, "HSE06-D3(BJ)": 1.8, "rev-vdW-DF2": 1.77, "RPBE": 2.22, "ωB97M-V": 1.96}, {"member": "I", "r²SCAN+rVV10": 1.73, "HSE06-D3(BJ)": 1.7, "rev-vdW-DF2": 1.64, "RPBE": 2.54, "ωB97M-V": 1.77}, {"member": "NEtMe", "note": "Its own record lists a doubt.", "r²SCAN+rVV10": 0.83, "HSE06-D3(BJ)": 0.66, "rev-vdW-DF2": 0.76, "RPBE": 1.62, "ωB97M-V": 0.93}, {"member": "NEt₂", "note": "Its own record lists a doubt.", "r²SCAN+rVV10": 0.75, "HSE06-D3(BJ)": 0.65, "rev-vdW-DF2": 0.73, "RPBE": 1.8, "ωB97M-V": 0.93}, {"member": "OMe (monomer)", "r²SCAN+rVV10": 1.27, "HSE06-D3(BJ)": 1.11, "rev-vdW-DF2": 1.15, "RPBE": 1.64, "ωB97M-V": 1.36}], "agreement": {"margin": 0.03, "all methods but RPBE": {"on_each_member's_sign": {"agree": 6, "disagree": 0}, "on_each_pair's_order": {"agree": 13, "disagree": 0, "too_close_to_tell": 2}}, "all methods": {"on_each_member's_sign": {"agree": 6, "disagree": 0}, "on_each_pair's_order": {"agree": 9, "disagree": 4, "too_close_to_tell": 2}}, "HSE06-D3(BJ) against r²SCAN+rVV10": {"on_each_member's_sign": {"agree": 6, "disagree": 0}, "on_each_pair's_order": {"agree": 13, "disagree": 0, "too_close_to_tell": 2}, "mean_difference": -0.1, "mean_absolute_difference_as_percent_of_the_mean_size": 7.2, "mean_absolute_difference_in_changes_between_members_as_percent_of_their_mean_size": 11.2}, "rev-vdW-DF2 against r²SCAN+rVV10": {"on_each_member's_sign": {"agree": 6, "disagree": 0}, "on_each_pair's_order": {"agree": 13, "disagree": 0, "too_close_to_tell": 2}, "mean_difference": -0.09, "mean_absolute_difference_as_percent_of_the_mean_size": 6.5, "mean_absolute_difference_in_changes_between_members_as_percent_of_their_mean_size": 7.3}, "ωB97M-V against r²SCAN+rVV10": {"on_each_member's_sign": {"agree": 6, "disagree": 0}, "on_each_pair's_order": {"agree": 13, "disagree": 0, "too_close_to_tell": 2}, "mean_difference": 0.09, "mean_absolute_difference_as_percent_of_the_mean_size": 6.5, "mean_absolute_difference_in_changes_between_members_as_percent_of_their_mean_size": 9.1}, "RPBE against r²SCAN+rVV10": {"on_each_member's_sign": {"agree": 6, "disagree": 0}, "on_each_pair's_order": {"agree": 9, "disagree": 4, "too_close_to_tell": 2}, "mean_difference": 0.64, "mean_absolute_difference_as_percent_of_the_mean_size": 46.0, "mean_absolute_difference_in_changes_between_members_as_percent_of_their_mean_size": 56.2}}}, {"quantity": "the saddle's energy from the gas, in eV"}, {"quantity": "the adsorption energy, in eV", "methods_and_checks": ["Plane-wave PAW DFT on slabs in the DFT code, with no zero-point terms. A learned potential proposed the structures, r²SCAN+rVV10 converged them, and any other method is a single point on those. This sort of step hasn't been checked against measurements. Where 17 of our saddles' energies from the gas were set against experiments, mostly for small molecules on silicon and metals, r²SCAN+rVV10 was off by 0.38 eV on average (70% of their mean size), and too low in 16. On the same structures the error was 0.30 eV (55%) in rev-vdW-DF2, 0.28 eV (51%) in RPBE. RPBE has no dispersion term, so can put a state that dispersion binds, as it does a large adsorbed molecule, far too high. The methods' agreement is therefore also counted without it."], "members": [{"member": "Br", "r²SCAN+rVV10": -0.46, "HSE06-D3(BJ)": -0.77, "rev-vdW-DF2": -0.43, "RPBE": 0.52, "ωB97M-V": -0.6}, {"member": "Cl", "r²SCAN+rVV10": -0.46, "HSE06-D3(BJ)": -0.69, "rev-vdW-DF2": -0.42, "RPBE": 0.52, "ωB97M-V": -0.59}, {"member": "I", "r²SCAN+rVV10": -0.46, "HSE06-D3(BJ)": -0.84, "rev-vdW-DF2": -0.47, "RPBE": 0.37, "ωB97M-V": -0.62}, {"member": "NEtMe", "note": "Its own record lists a doubt.", "r²SCAN+rVV10": -0.81, "HSE06-D3(BJ)": -0.98, "rev-vdW-DF2": -0.78, "RPBE": 0.67, "ωB97M-V": -0.99}, {"member": "NEt₂", "note": "Its own record lists a doubt.", "r²SCAN+rVV10": -0.89, "HSE06-D3(BJ)": -1.12, "rev-vdW-DF2": -0.91, "RPBE": 0.6, "ωB97M-V": -1.1}, {"member": "OMe (monomer)", "r²SCAN+rVV10": -0.49, "HSE06-D3(BJ)": -0.59, "rev-vdW-DF2": -0.43, "RPBE": 0.56, "ωB97M-V": -0.57}], "agreement": {"margin": 0.03, "all methods but RPBE": {"on_each_member's_sign": {"agree": 6, "disagree": 0}, "on_each_pair's_order": {"agree": 9, "disagree": 0, "too_close_to_tell": 6}}, "all methods": {"on_each_member's_sign": {"agree": 0, "disagree": 6}, "on_each_pair's_order": {"agree": 1, "disagree": 8, "too_close_to_tell": 6}}, "HSE06-D3(BJ) against r²SCAN+rVV10": {"on_each_member's_sign": {"agree": 6, "disagree": 0}, "on_each_pair's_order": {"agree": 9, "disagree": 0, "too_close_to_tell": 6}, "mean_difference": -0.237, "mean_absolute_difference_as_percent_of_the_mean_size": 39.8, "mean_absolute_difference_in_changes_between_members_as_percent_of_their_mean_size": 56.3}, "rev-vdW-DF2 against r²SCAN+rVV10": {"on_each_member's_sign": {"agree": 6, "disagree": 0}, "on_each_pair's_order": {"agree": 9, "disagree": 0, "too_close_to_tell": 6}, "mean_difference": 0.0217, "mean_absolute_difference_as_percent_of_the_mean_size": 5.3, "mean_absolute_difference_in_changes_between_members_as_percent_of_their_mean_size": 17.0}, "ωB97M-V against r²SCAN+rVV10": {"on_each_member's_sign": {"agree": 6, "disagree": 0}, "on_each_pair's_order": {"agree": 9, "disagree": 0, "too_close_to_tell": 6}, "mean_difference": -0.15, "mean_absolute_difference_as_percent_of_the_mean_size": 25.2, "mean_absolute_difference_in_changes_between_members_as_percent_of_their_mean_size": 25.4}, "RPBE against r²SCAN+rVV10": {"on_each_member's_sign": {"agree": 0, "disagree": 6}, "on_each_pair's_order": {"agree": 1, "disagree": 8, "too_close_to_tell": 6}, "mean_difference": 1.14, "mean_absolute_difference_as_percent_of_the_mean_size": 190.8, "mean_absolute_difference_in_changes_between_members_as_percent_of_their_mean_size": 150.8}}}, {"quantity": "the reaction energy, in eV", "methods_and_checks": ["Plane-wave PAW DFT on slabs in the DFT code, with no zero-point terms. A learned potential proposed the structures, r²SCAN+rVV10 converged them, and any other method is a single point on those. This sort of step hasn't been checked against measurements. Where 17 of our saddles' energies from the gas were set against experiments, mostly for small molecules on silicon and metals, r²SCAN+rVV10 was off by 0.38 eV on average (70% of their mean size), and too low in 16. On the same structures the error was 0.30 eV (55%) in rev-vdW-DF2, 0.28 eV (51%) in RPBE. RPBE has no dispersion term, so can put a state that dispersion binds, as it does a large adsorbed molecule, far too high. The methods' agreement is therefore also counted without it."], "members": [{"member": "Br", "r²SCAN+rVV10": 1.41, "HSE06-D3(BJ)": 1.05, "rev-vdW-DF2": 1.32, "RPBE": 1.86, "ωB97M-V": 1.33}, {"member": "Cl", "r²SCAN+rVV10": 1.43, "HSE06-D3(BJ)": 1.11, "rev-vdW-DF2": 1.35, "RPBE": 1.8, "ωB97M-V": 1.38}, {"member": "I", "r²SCAN+rVV10": 1.28, "HSE06-D3(BJ)": 0.86, "rev-vdW-DF2": 1.17, "RPBE": 1.84, "ωB97M-V": 1.15}, {"member": "NEtMe", "note": "Its own record lists a doubt.", "r²SCAN+rVV10": -0.25, "HSE06-D3(BJ)": -0.61, "rev-vdW-DF2": -0.29, "RPBE": 0.54, "ωB97M-V": -0.36}, {"member": "NEt₂", "note": "Its own record lists a doubt. In RPBE another of its products lies lower.", "r²SCAN+rVV10": -0.28, "HSE06-D3(BJ)": -0.62, "rev-vdW-DF2": -0.29, "RPBE": 0.87, "ωB97M-V": -0.42}, {"member": "OMe (monomer)", "r²SCAN+rVV10": 0.78, "HSE06-D3(BJ)": 0.48, "rev-vdW-DF2": 0.72, "RPBE": 1.15, "ωB97M-V": 0.74}], "agreement": {"margin": 0.03, "all methods but RPBE": {"on_each_member's_sign": {"agree": 6, "disagree": 0}, "on_each_pair's_order": {"agree": 13, "disagree": 0, "too_close_to_tell": 2}}, "all methods": {"on_each_member's_sign": {"agree": 4, "disagree": 2}, "on_each_pair's_order": {"agree": 11, "disagree": 3, "too_close_to_tell": 1}}, "HSE06-D3(BJ) against r²SCAN+rVV10": {"on_each_member's_sign": {"agree": 6, "disagree": 0}, "on_each_pair's_order": {"agree": 13, "disagree": 0, "too_close_to_tell": 2}, "mean_difference": -0.35, "mean_absolute_difference_as_percent_of_the_mean_size": 38.7, "mean_absolute_difference_in_changes_between_members_as_percent_of_their_mean_size": 5.3}, "rev-vdW-DF2 against r²SCAN+rVV10": {"on_each_member's_sign": {"agree": 6, "disagree": 0}, "on_each_pair's_order": {"agree": 13, "disagree": 0, "too_close_to_tell": 2}, "mean_difference": -0.065, "mean_absolute_difference_as_percent_of_the_mean_size": 7.2, "mean_absolute_difference_in_changes_between_members_as_percent_of_their_mean_size": 4.8}, "ωB97M-V against r²SCAN+rVV10": {"on_each_member's_sign": {"agree": 6, "disagree": 0}, "on_each_pair's_order": {"agree": 13, "disagree": 0, "too_close_to_tell": 2}, "mean_difference": -0.0917, "mean_absolute_difference_as_percent_of_the_mean_size": 10.1, "mean_absolute_difference_in_changes_between_members_as_percent_of_their_mean_size": 5.5}, "RPBE against r²SCAN+rVV10": {"on_each_member's_sign": {"agree": 4, "disagree": 2}, "on_each_pair's_order": {"agree": 11, "disagree": 1, "too_close_to_tell": 3}, "mean_difference": 0.615, "mean_absolute_difference_as_percent_of_the_mean_size": 68.0, "mean_absolute_difference_in_changes_between_members_as_percent_of_their_mean_size": 37.6}}}]}